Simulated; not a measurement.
{"subject": "A step of wet etching: the Ge–Ge bond of GeH₂F–GeH₃, attacked in water by peracetic acid, as an oxidant, with 3 further water molecules", "context": "The cluster is a free molecule that stands for one site of germanium, with no lattice to hold it. The etchant is met in mixtures of HF, H₂O₂ and acetic acid. Clusters and etchants are crossed systematically, so this needn't be a workable etch, and one step's rate isn't a film's etch rate.", "cluster_smiles": "[F][GeH2:1][GeH3:2]", "etchant_smiles": "[OH:3][O:4]C(C)=O", "numbered_atoms": "1 is the centre, 2 leaves it, and 3 or an atom like it attacks, and parts from 4. Protons on N, O, S and halogens are free to move, so the names are of the starting forms.", "total_charge": 0, "method": {"search": "A learned potential (OrbMol-v2), with a correction for the solvent that we fitted to DFT, searched at random for the complexes, intermediates and saddles, with protons passing directly or by way of the other molecules. It kept only paths on which the named etchant breaks the named bond, though a water may bind the centre too, and which leave the cluster's other bonds whole. So an attack by another of the molecules, on another bond or on a capping group may be faster. Most of that search ran on a quicker network that we taught to copy the potential, which then refined the lowest. All structures are closed shells, so no path by way of radicals, or of the solid's own electrons and holes, was searched.", "structures_and_vibrations": "B3LYP-D4 in PySCF, in a C-PCM continuum of water with SMD's radii (but at least 2 Å for metals), then converged the lowest candidates, followed each saddle downhill to both its ends by relaxations in short steps, and gave the vibrations, by differences of its forces. Its basis is def2-SVP on H to F, and def2-TZVP on heavier atoms without the main groups' f functions, with diffuse functions on N, chalcogens and halogens. Every structure, vibration and energy here is from DFT or beyond. ", "energies": "Final energies are single points by PySCF, in the def2-TZVPD basis with density fitting, in SMD's continuum of water at 25 °C, with SMD18's radii for Br and I and at least 2 Å for each metal. Elements past Kr have def2's scalar-relativistic core potentials, and there is no other relativity, no spin–orbit coupling and no counterpoise correction. The second continuum is C-PCM, with 1.2 times the van der Waals radii (1.32 Å for H, and at least 2.4 Å for metals) and no surface tensions. The values in a vacuum are on the same structures. There most ions with two or more negative charges don't bind their last electrons, which only the basis holds in. CCSD(T) is a composite estimate of its basis limit in a vacuum, with ωB97M-V's solvation energy added: Hartree–Fock in quadruple zeta, MP2's correlation extrapolated from triple and quadruple zeta (both by PySCF), and Psi4's DLPNO-CCSD(T) less its local MP2 in triple zeta, with its normal cut-offs, but for a tight one on pairs and looser ones on triples. The bases are jun-cc-pV(n+d)Z for H, B to F and Al to Cl, cc-pwCVnZ for the d block, and aug-cc-pwCVnZ less its highest diffuse shell for the heavier p block, with core potentials from Cu on. The d block's outer cores and the heavier p block's d shells are correlated, and other cores are frozen. On 14 small reactions of ours, the local approximation was 0.014 eV (0.6% of their mean size) from canonical CCSD(T) on average, and at most 0.04 eV (3%), and bound every complex a little too weakly.", "charges_and_bond_orders": "Charges, Wiberg's bond orders (both in intrinsic atomic orbitals) and frontier levels are ωB97M-V's in SMD. Atoms are numbered by their lines in that point's own structure, and angles are in degrees.", "free_energies": "A free energy adds to each method's energy the zero-point and thermal terms of a rigid rotor and harmonic oscillator, with Grimme's free-rotor entropy for soft modes, at 1 mol/L. Each state is the lowest arrangement that was found for it, with no symmetry number or entropy of conformers, so values are for one bond. Changes of conformer and of hydrogen bonds, the moves of protons away from an intermediate's centre or within the reactants' and products' complexes, and a metal's uptake of water are all taken to be fast.", "barriers_and_rates": "The barrier is the largest rise in free energy along the path, from the separate reactants, their complex, or any intermediate that is reached before that rise's top. B3LYP-D4, with estimated thermal terms, judges which minima off the path are so reached. But where such a minimum seemed deep enough to raise the barrier, and its way in lay within about 30 kJ/mol of that top, ωB97M-V at 25 °C settles it for all methods. Every method's barrier is along the path that is lowest by ωB97M-V, which needn't be its own lowest. Rates are Eyring's, with no tunnelling or recrossing. The continuum is that of pure water at 25 °C at every temperature, which is a rough stand-in for a hot or concentrated bath, and its own entropy is counted in the energy. Bringing molecules together costs a gas's entropy here, so a barrier from the separate reactants probably grows too fast with temperature, by roughly 15 kJ/mol in 100 K, and these rates give no reliable activation energy."}, "known_errors": "These calculations missed their check against measurements, in every method. On 31 measured rates of molecules in water, ωB97M-V's barriers are 13 kJ/mol (17%) off on average, which is over a hundredfold in rate. It orders 49 of 53 clearly different pairs of molecules' rates rightly, but its differences are about as far off as the measured ones are large. Against 19 etch rates of Si, Ge and their compounds, each taken as one site's barrier, it's 27 kJ/mol (30%) off, and orders only 16 of 21 clear pairs rightly, so it doesn't predict selectivities. Its 22 activation energies are 30 kJ/mol (51%) too low on average. No molecule tested an oxidation, fluoride's attack on Si, or any bond of Si or Ge but Si–O, and nothing tested HfO₂, ZrO₂, a low-k film or any III–V compound but AlN. For bonds of Ge, ωB97M-V rightly makes SiGe slower than Si in TMAH, but with a barrier 40 kJ/mol (46%) too high. That of Ge in H₂O₂ is 57 (83%) too high, which wrongly makes it slower than Si there, though it really etches far faster. In our oxidations by peroxides, ωB97M-V is on average 14 kJ/mol (about 12% of the barrier) above CCSD(T) at 100 highest saddles whose O–O is over 1.7 Å, by up to 49, but on average level with it at 292 shorter ones. So a barrier with a long O–O is probably too high, and its choice between two mechanisms with unlike O–O lengths is unreliable. The products' complex is the lowest oxidised form that was found, which may lie further steps beyond the last saddle. In our own tests, three new searches in place of the one, with an earlier and less thorough way of following them up, moved 102 barriers by 4 kJ/mol (6%) on average, 13 of them by over 10, and by at most 26. Converging and vibrating the structures again in a triple-zeta basis on every atom moved 21 smaller cases' barriers by 1.2 kJ/mol (1.4%) on average, and by at most 4. The forces leave out the grid's response. Adding it, on a finer grid, moved 34 structures' free energies by 0.3 kJ/mol on average (0.4% of a typical barrier), and by at most 3.", "separate_reactants": {"about": "The zero of every level is the cluster alone at 1 mol/L, and the etchant together with its waters at 1 mol/L, each in the continuum.", "cluster": {"centre": "Ge2", "centre's_charge": 0.77, "centre's_neighbours": [{"atoms": "Ge2–Ge3", "group": "GeH₃, which leaves", "length_ang": 2.436, "bond_order": 0.97, "charge": 0.28}, {"atoms": "Ge2–F1", "group": "F", "length_ang": 1.819, "bond_order": 0.58, "charge": -0.62, "hydrogen_bonds_accepted": 0, "angle_from_the_leaving_atom": 106}, {"atoms": "Ge2–H4", "group": "H", "length_ang": 1.54, "bond_order": 0.94, "charge": -0.1, "angle_from_the_leaving_atom": 116}, {"atoms": "Ge2–H5", "group": "H", "length_ang": 1.54, "bond_order": 0.94, "charge": -0.1, "angle_from_the_leaving_atom": 116}], "highest_filled_eV": -9.987, "lowest_empty_eV": 1.102}, "etchant_with_its_waters": {"molecules": "C₂H₄O₃ + 3 H₂O", "highest_filled_eV": -11.032}}, "mechanism": "oxidation in several steps", "lowest_path_found": [{"point": "the reactants' complex", "molecules": "C₂H₄O₃ + Ge₂H₅F + 3 H₂O", "free_energy_at_25_C_kJ_per_mol": {"ωB97M-V": 23.2, "PBE0-D3(BJ)": 22.2, "r²SCAN-D4": 23.1, "LC-ωPBE-D3(BJ)": 22.9, "ωB97M-V in C-PCM": 36.5}, "energy_without_thermal_terms_by_ωB97M-V_kJ_per_mol": -33.4, "centre": "Ge2", "centre's_charge": 0.75, "centre's_neighbours": [{"atoms": "Ge2–Ge3", "group": "GeH₃, which leaves", "length_ang": 2.436, "bond_order": 0.97, "charge": 0.27}, {"atoms": "Ge2–F1", "group": "F", "length_ang": 1.833, "bond_order": 0.56, "charge": -0.58, "hydrogen_bonds_accepted": 1, "angle_from_the_leaving_atom": 106}, {"atoms": "Ge2–H12", "group": "H", "length_ang": 1.536, "bond_order": 0.94, "charge": -0.09, "angle_from_the_leaving_atom": 118}, {"atoms": "Ge2–H13", "group": "H", "length_ang": 1.539, "bond_order": 0.94, "charge": -0.08, "angle_from_the_leaving_atom": 116}]}, {"point": "saddle 1", "what": "Between the two ends of its descents, Ge2–O4 forms, H17 moves from O4 to O9 and H24 moves from O9 to O10.", "unstable_mode_per_cm": "388i", "that_mode_mostly_changes": ["O9–H24", "O10–H24"], "free_energy_at_25_C_kJ_per_mol": {"ωB97M-V": 57.0, "PBE0-D3(BJ)": 50.9, "r²SCAN-D4": 41.9, "LC-ωPBE-D3(BJ)": 54.5, "ωB97M-V in C-PCM": 65.0}, "energy_without_thermal_terms_by_ωB97M-V_kJ_per_mol": 5.0, "note": "By ωB97M-V, with the thermal terms, it lies under a neighbouring minimum, and so is no barrier from that side.", "centre": "Ge2", "centre's_charge": 0.73, "centre's_neighbours": [{"atoms": "Ge2–Ge3", "group": "GeH₃, which leaves", "length_ang": 2.438, "bond_order": 0.96, "charge": 0.24}, {"atoms": "Ge2–F1", "group": "F", "length_ang": 1.929, "bond_order": 0.42, "charge": -0.7, "hydrogen_bonds_accepted": 0, "angle_from_the_leaving_atom": 93}, {"atoms": "Ge2–O4", "group": "O(O)", "length_ang": 2.174, "bond_order": 0.32, "charge": -0.51, "hydrogen_bonds_accepted": 1, "angle_from_the_leaving_atom": 86}, {"atoms": "Ge2–H12", "group": "H", "length_ang": 1.537, "bond_order": 0.93, "charge": -0.11, "angle_from_the_leaving_atom": 122}, {"atoms": "Ge2–H13", "group": "H", "length_ang": 1.538, "bond_order": 0.93, "charge": -0.11, "angle_from_the_leaving_atom": 121}], "other_changing_bonds": [{"atoms": "O4–H17", "length_ang": 1.538, "bond_order": 0.18}, {"atoms": "O9–H17", "length_ang": 1.025, "bond_order": 0.66}, {"atoms": "O9–H24", "length_ang": 1.264, "bond_order": 0.37}, {"atoms": "O10–H24", "length_ang": 1.159, "bond_order": 0.47}]}, {"point": "intermediate 1", "what": "an adduct", "molecules": "Ge₂C₂H₈O₃F⁻ + H₃O⁺ + 2 H₂O", "free_energy_at_25_C_kJ_per_mol": {"ωB97M-V": 57.5, "PBE0-D3(BJ)": 54.7, "r²SCAN-D4": 43.8, "LC-ωPBE-D3(BJ)": 56.8, "ωB97M-V in C-PCM": 63.4}, "energy_without_thermal_terms_by_ωB97M-V_kJ_per_mol": 0.3, "centre": "Ge2", "centre's_charge": 0.7, "centre's_neighbours": [{"atoms": "Ge2–Ge3", "group": "GeH₃, which leaves", "length_ang": 2.434, "bond_order": 0.96, "charge": 0.25}, {"atoms": "Ge2–F1", "group": "F", "length_ang": 2.065, "bond_order": 0.31, "charge": -0.67, "hydrogen_bonds_accepted": 1, "angle_from_the_leaving_atom": 88}, {"atoms": "Ge2–O4", "group": "O(O)", "length_ang": 2.031, "bond_order": 0.44, "charge": -0.55, "hydrogen_bonds_accepted": 0, "angle_from_the_leaving_atom": 89}, {"atoms": "Ge2–H12", "group": "H", "length_ang": 1.538, "bond_order": 0.94, "charge": -0.1, "angle_from_the_leaving_atom": 120}, {"atoms": "Ge2–H13", "group": "H", "length_ang": 1.535, "bond_order": 0.93, "charge": -0.11, "angle_from_the_leaving_atom": 124}]}, {"point": "saddle 2", "what": "Between the two ends of its descents, Ge3–O4 forms, Ge2–Ge3 breaks, O4–O5 breaks, H17 moves from O10 to O8 and H23 moves from O9 to O10.", "unstable_mode_per_cm": "505i", "that_mode_mostly_changes": ["O4–O5", "Ge3–O4"], "free_energy_at_25_C_kJ_per_mol": {"ωB97M-V": 127.5, "PBE0-D3(BJ)": 106.9, "r²SCAN-D4": 70.2, "LC-ωPBE-D3(BJ)": 147.5, "ωB97M-V in C-PCM": 133.7}, "energy_without_thermal_terms_by_ωB97M-V_kJ_per_mol": 75.8, "centre": "Ge2", "centre's_charge": 0.86, "centre's_neighbours": [{"atoms": "Ge2–Ge3", "group": "GeH₃(O), which leaves", "length_ang": 2.561, "bond_order": 0.67, "charge": 0.3}, {"atoms": "Ge2–F1", "group": "F", "length_ang": 1.968, "bond_order": 0.38, "charge": -0.64, "hydrogen_bonds_accepted": 1, "angle_from_the_leaving_atom": 86}, {"atoms": "Ge2–O4", "group": "O(Ge)(O)", "length_ang": 1.898, "bond_order": 0.6, "charge": -0.55, "hydrogen_bonds_accepted": 0, "angle_from_the_leaving_atom": 66}, {"atoms": "Ge2–H12", "group": "H", "length_ang": 1.537, "bond_order": 0.92, "charge": -0.11, "angle_from_the_leaving_atom": 119}, {"atoms": "Ge2–H13", "group": "H", "length_ang": 1.535, "bond_order": 0.92, "charge": -0.11, "angle_from_the_leaving_atom": 124}], "other_changing_bonds": [{"atoms": "Ge3–O4", "length_ang": 2.492, "bond_order": 0.24}, {"atoms": "O4–O5", "length_ang": 1.733, "bond_order": 0.61}, {"atoms": "O9–H23", "length_ang": 1.063, "bond_order": 0.59}, {"atoms": "O10–H23", "length_ang": 1.43, "bond_order": 0.25}]}, {"point": "the products' complex", "molecules": "Ge₂H₅OF + C₂H₄O₂ + 3 H₂O", "free_energy_at_25_C_kJ_per_mol": {"ωB97M-V": -356.3, "PBE0-D3(BJ)": -339.6, "r²SCAN-D4": -343.3, "LC-ωPBE-D3(BJ)": -356.9, "ωB97M-V in C-PCM": -342.7}, "energy_without_thermal_terms_by_ωB97M-V_kJ_per_mol": -414.0, "centre": "Ge2", "centre's_charge": 1.22, "centre's_neighbours": [{"atoms": "Ge2–Ge3", "group": "GeH₃(O), which leaves", "length_ang": 3.254, "bond_order": 0, "charge": 0.81}, {"atoms": "Ge2–F1", "group": "F", "length_ang": 1.807, "bond_order": 0.58, "charge": -0.61, "hydrogen_bonds_accepted": 0}, {"atoms": "Ge2–O4", "group": "O(Ge)", "length_ang": 1.783, "bond_order": 0.78, "charge": -0.91, "hydrogen_bonds_accepted": 1}, {"atoms": "Ge2–H12", "group": "H", "length_ang": 1.524, "bond_order": 0.91, "charge": -0.1}, {"atoms": "Ge2–H13", "group": "H", "length_ang": 1.522, "bond_order": 0.92, "charge": -0.09}]}], "barrier": {"at_25_C_kJ_per_mol": {"ωB97M-V": 127.5, "PBE0-D3(BJ)": 106.9, "r²SCAN-D4": 70.2, "LC-ωPBE-D3(BJ)": 147.5, "ωB97M-V in C-PCM": 133.7}, "range_over_the_methods_kJ_per_mol": 77.3, "that_range_as_percent_of_ωB97M-V's_barrier": 61, "by_ωB97M-V_it_runs": "from the separate reactants to saddle 2", "its_parts_by_ωB97M-V_kJ_per_mol": {"energy_in_a_vacuum": 103.2, "the_continuum": -27.4, "zero_point_energy": -2.1, "thermal_enthalpy": -0.1, "minus_T_times_entropy": 53.9}, "the_same_rise_by_the_structures'_B3LYP-D4_kJ_per_mol": 99.6}, "rates": [{"celsius": 25, "barrier_by_ωB97M-V_kJ_per_mol": 127.5, "log10_of_the_rate_per_second_with_1_mol_per_L_of_etchant": {"ωB97M-V": -9.5, "PBE0-D3(BJ)": -5.9, "r²SCAN-D4": 0.5, "LC-ωPBE-D3(BJ)": -13.0, "ωB97M-V in C-PCM": -10.6}, "log10_of_the_dilute_rate_constant_from_the_separate_reactants_by_ωB97M-V_L_per_mol_s": -9.5}, {"celsius": 80, "barrier_by_ωB97M-V_kJ_per_mol": 137.9, "log10_of_the_rate_per_second_with_1_mol_per_L_of_etchant": {"ωB97M-V": -7.5, "PBE0-D3(BJ)": -4.5, "r²SCAN-D4": 0.9, "LC-ωPBE-D3(BJ)": -10.5, "ωB97M-V in C-PCM": -8.5}}], "other_minima": [{"point": "intermediate 2", "what": "an adduct", "molecules": "C₂H₄O₃ + Ge₂H₇OF + 2 H₂O", "free_energy_at_25_C_kJ_per_mol": {"ωB97M-V": 21.8, "PBE0-D3(BJ)": 24.2, "r²SCAN-D4": 22.2, "LC-ωPBE-D3(BJ)": 22.9, "ωB97M-V in C-PCM": 26.6}, "energy_without_thermal_terms_by_ωB97M-V_kJ_per_mol": -37.6, "centre": "Ge2", "centre's_charge": 0.71, "centre's_neighbours": [{"atoms": "Ge2–Ge3", "group": "GeH₃, which leaves", "length_ang": 2.433, "bond_order": 0.97, "charge": 0.27}, {"atoms": "Ge2–F1", "group": "F", "length_ang": 1.914, "bond_order": 0.44, "charge": -0.62, "hydrogen_bonds_accepted": 1, "angle_from_the_leaving_atom": 97}, {"atoms": "Ge2–O10", "group": "OH₂", "length_ang": 2.387, "bond_order": 0.22, "charge": -0.75, "hydrogen_bonds_accepted": 0, "angle_from_the_leaving_atom": 89}, {"atoms": "Ge2–H12", "group": "H", "length_ang": 1.533, "bond_order": 0.94, "charge": -0.09, "angle_from_the_leaving_atom": 119}, {"atoms": "Ge2–H13", "group": "H", "length_ang": 1.53, "bond_order": 0.94, "charge": -0.1, "angle_from_the_leaving_atom": 122}]}], "net_reaction": {"about": "That bond's reaction with the neutral reagent, between separate molecules in the continuum with no explicit water, each at 1 mol/L but for water, which is pure. The path's own products may differ from these, as by taking up water. Against eight measured equilibria, ωB97M-V's net reactions are 28 kJ/mol (109%) too favourable for the four in which HF replaces a borate's OH, and 6 (47%) off on average for the rest.", "smiles": "CC(=O)OO + [F][GeH2][GeH3] >> CC(=O)O + [F][GeH2][O][GeH3]", "free_energy_at_25_C_kJ_per_mol": {"ωB97M-V": -370.2, "PBE0-D3(BJ)": -352.0, "r²SCAN-D4": -355.0, "LC-ωPBE-D3(BJ)": -369.9, "CCSD(T)": -375.4, "ωB97M-V in C-PCM": -365.0}, "energy_without_thermal_terms_by_ωB97M-V_kJ_per_mol": -378.1}, "other_saddles_or_held_points": {"about": "These are the structures' own B3LYP-D4 energies, with no thermal terms, above the reactants' complex. None is on the paths above.", "list": [{"between": ["the reactants' complex", "intermediate 2"], "is_a_saddle": false, "energy_kJ_per_mol": 11.7, "changing_bonds_ang": ["Ge–O 3.46"]}]}, "starts_in_the_search": 7182, "series": ["Ge–GeH₃, with H or F on the centre, in which what changes is the number of F groups on the centre", "GeH₂F–GeH₃ with each etchant"], "structures_ang": {"the separate cluster": ["F -2.134 0.991 0.185", "Ge -0.422 1.012 -0.432", "Ge 0.600 -1.042 0.387", "H 0.129 2.326 0.151", "H -0.617 1.112 -1.956", "H 2.052 -1.108 -0.118", "H -0.192 -2.250 -0.141", "H 0.583 -1.040 1.926"], "the reactants' complex": ["F -1.943 2.324 -0.861", "Ge -0.250 2.499 -1.542", "Ge 1.250 1.890 0.278", "O -1.612 -1.878 -0.359", "O -0.775 -1.338 -1.386", "C 0.522 -1.681 -1.247", "C 1.340 -1.134 -2.376", "O 0.949 -2.342 -0.320", "O -2.446 0.241 0.866", "O -0.823 0.181 3.057", "O 0.164 -2.286 2.388", "H -0.301 1.578 -2.770", "H -0.235 3.984 -1.945", "H 1.130 0.397 0.604", "H 2.687 2.223 -0.159", "H 0.874 2.726 1.515", "H -1.936 -1.028 0.108", "H 1.987 -0.342 -1.969", "H 1.982 -1.938 -2.765", "H 0.715 -0.718 -3.175", "H -2.267 1.026 0.310", "H -1.860 0.325 1.661", "H -0.393 -0.686 2.847", "H -0.111 0.836 2.995", "H 0.356 -2.321 1.426", "H 0.997 -2.533 2.818"], "saddle 1": ["F -2.859 -3.141 0.026", "Ge -1.822 -1.552 -0.326", "Ge -2.301 -0.582 1.859", "O -0.642 0.240 -0.679", "O -0.057 0.201 -1.988", "C 1.229 -0.167 -2.006", "C 1.771 -0.192 -3.404", "O 1.876 -0.443 -1.008", "O -0.030 2.477 0.406", "O 1.080 1.680 2.404", "O 1.524 -0.742 1.685", "H -0.539 -2.354 -0.593", "H -2.654 -1.173 -1.563", "H -1.347 -1.179 2.916", "H -2.146 0.949 1.877", "H -3.746 -0.936 2.267", "H -0.314 1.609 -0.059", "H 2.653 0.464 -3.448", "H 2.100 -1.218 -3.628", "H 1.026 0.129 -4.142", "H -0.847 2.951 0.628", "H 1.285 0.698 2.175", "H 1.933 2.132 2.524", "H 0.550 2.110 1.468", "H 0.756 -1.290 1.910", "H 1.520 -0.671 0.700"], "intermediate 1": ["F -0.080 2.126 2.238", "Ge -0.077 0.149 1.641", "Ge 2.355 0.235 1.700", "O 0.042 -1.769 0.984", "O -1.284 -2.267 0.723", "C -1.602 -2.314 -0.574", "C -2.976 -2.876 -0.784", "O -0.858 -1.949 -1.472", "O 0.447 2.118 -1.810", "O 1.284 -0.256 -1.639", "O 0.695 3.489 0.231", "H -0.872 -0.209 2.907", "H -0.922 0.578 0.433", "H 2.871 1.353 0.775", "H 3.003 -1.097 1.272", "H 2.812 0.556 3.139", "H 0.549 -0.896 -1.469", "H -3.475 -3.114 0.163", "H -3.570 -2.141 -1.349", "H -2.888 -3.785 -1.399", "H -0.502 2.090 -2.025", "H 0.566 2.685 -0.898", "H 0.779 1.130 -1.713", "H 1.664 -0.520 -2.492", "H 1.631 3.704 0.368", "H 0.405 2.981 1.052"], "saddle 2": ["F 0.205 2.309 2.222", "Ge -0.365 0.507 1.673", "Ge 2.131 -0.066 1.672", "O 0.017 -1.273 1.137", "O -1.284 -2.361 0.781", "C -1.579 -2.398 -0.482", "C -2.765 -3.284 -0.799", "O -0.991 -1.778 -1.378", "O 0.396 2.259 -1.825", "O 1.095 -0.129 -1.675", "O 1.134 3.604 0.153", "H -1.186 0.291 2.954", "H -1.125 1.042 0.451", "H 2.759 1.143 0.944", "H 2.733 -1.347 1.077", "H 2.500 0.001 3.172", "H 0.341 -0.743 -1.457", "H -3.094 -3.867 0.069", "H -3.590 -2.637 -1.140", "H -2.495 -3.956 -1.627", "H -0.576 2.299 -1.849", "H 0.719 2.806 -0.979", "H 0.676 1.236 -1.746", "H 1.425 -0.417 -2.541", "H 2.103 3.610 0.214", "H 0.817 3.149 0.980"], "the products' complex": ["F -3.061 2.623 0.440", "Ge -1.890 1.297 0.809", "Ge -1.289 0.289 -2.226", "O -0.929 1.220 -0.691", "O -0.044 -0.812 1.582", "C 0.110 -1.838 0.761", "C -1.143 -2.635 0.551", "O 1.181 -2.094 0.216", "O 2.007 0.746 1.916", "O 2.884 -0.348 -1.264", "O 1.616 2.041 -0.438", "H -2.790 0.082 0.997", "H -1.026 1.876 1.921", "H -1.160 1.322 -3.353", "H -2.714 -0.267 -2.084", "H -0.227 -0.813 -2.310", "H 2.333 -0.939 -0.713", "H -0.926 -3.555 -0.005", "H -1.855 -2.020 -0.021", "H -1.613 -2.867 1.517", "H 2.858 0.285 1.855", "H 1.960 1.310 1.103", "H 2.528 0.544 -1.071", "H 0.812 -0.267 1.690", "H 0.654 1.832 -0.571", "H 1.721 2.988 -0.612"], "intermediate 2": ["F -2.553 1.423 -0.342", "Ge -1.432 0.822 1.087", "Ge 0.384 2.395 0.707", "O 0.599 0.238 -2.875", "O 0.157 -1.008 -2.328", "C 0.810 -1.353 -1.202", "C 0.363 -2.700 -0.722", "O 1.661 -0.656 -0.683", "O -1.620 1.600 -2.816", "O -0.212 -0.078 2.932", "O 2.146 -1.044 2.027", "H -2.456 1.110 2.192", "H -1.352 -0.631 0.615", "H 0.046 3.711 1.438", "H 1.718 1.857 1.248", "H 0.512 2.687 -0.798", "H -0.269 0.767 -2.864", "H -0.563 -3.024 -1.212", "H 0.227 -2.656 0.368", "H 1.165 -3.421 -0.943", "H -2.003 1.537 -1.906", "H -2.289 1.219 -3.405", "H -0.008 0.602 3.592", "H 0.670 -0.435 2.639", "H 2.248 -1.992 2.199", "H 2.051 -0.970 1.050"]}, "run_times": ["search by a learned potential (OrbMol-v2) plus a model of solvation (26 atoms): 567 s on 32 vCPUs (AMD EPYC).", "convergence of saddles, with the descents to their ends, by B3LYP-D4 in C-PCM water, in PySCF, 4 runs (26 atoms): 649 to 2,028 s each on 8 vCPUs (Intel Xeon).", "relaxation of the lowest candidates by B3LYP-D4 in C-PCM water, in PySCF, 5 runs (26 atoms): 47 to 759 s each on 8 vCPUs (AMD EPYC, Intel Xeon).", "vibrations by B3LYP-D4 in C-PCM water, in PySCF, 7 runs (18 to 26 atoms): 214 to 1,259 s each on 16 vCPUs (AMD EPYC, Intel Xeon).", "def2-TZVPD single points in PySCF, in four functionals in SMD water, and in ωB97M-V also in C-PCM and a vacuum, 12 runs (8 to 26 atoms): 44 to 1,688 s each on 4 vCPUs (AMD EPYC, Intel Xeon).", "search by a learned potential (OrbMol-v2) plus a model of solvation, 4 runs (8 to 9 atoms): 22 to 279 s each on 4 vCPUs (AMD EPYC).", "relaxation of the lowest candidates by B3LYP-D4 in C-PCM water, in PySCF, 5 runs (8 to 18 atoms): 30 to 246 s each on 4 vCPUs (AMD EPYC, Intel Xeon).", "vibrations by B3LYP-D4 in C-PCM water, in PySCF, 4 runs (8 to 9 atoms): 50 to 125 s each on 4 vCPUs (AMD EPYC).", "search by a learned potential (OrbMol-v2) plus a model of solvation (18 atoms): 634 s on 16 vCPUs (AMD EPYC)."]}